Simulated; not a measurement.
{"formula": "Cs2BiCu3F12", "space_group": "R-3m", "property": "band gap", "method": {"name": "HSE06, without phonons or spin–orbit coupling", "program": "dft", "known_error": "In our tests HSE06 and r²SCAN disagreed on which magnets are half-metals, as on Co₂MnSi and Co₂FeSi, and we have no test of one spin's gap against measurement."}, "notes": ["HSE06 exaggerates a metal's splitting of the spins, and can make a half-metal of one that really has no such gap, or no moments.", "The calculation keeps the crystal's symmetry, so it could miss a gap that needs orbitals or charges to order, or atoms to pair.", "The remaining notes are on the crystal's structure and ground state.", "Without a U, r²SCAN can turn an insulating oxide or halide with moments into a metal.", "r²SCAN can give a metal moments that are too large, or that the real one lacks, and can choose the wrong order."], "caution": "The crystal's structure or ground state is in some doubt; see the notes after the results.", "structure": {"cell": {"a": 7.543, "c": 17.614}, "sites": [["Cs", "6c", 0, 0, 0.3917], ["Bi", "3a", 0, 0, 0], ["Cu", "9d", 0.5, 0, 0.5], ["F", "18h", 0.1261, 0.8739, 0.1672], ["F", "18h", 0.1572, 0.8428, 0.9422]], "relaxed_in": "r²SCAN", "starting_structure": "a calculated one from the Alexandria database"}, "values": {"band_gap_eV": 0.0, "gap_of_one_spin_eV": 5.29}, "ground_state": {"method": "r²SCAN", "program": "dft", "energy_above_hull_meV_per_atom": 29, "band_gap_eV": 0.0, "band_gap_with_spin_orbit_eV": 0.0, "magnetic_order": "ferromagnetic", "kind_of_order_is_decided_in_this_method": false}, "notes_on_the_results": {"notes": ["The bands touch, cross or nearly do, so any gap is under 0.05 eV.", "The band edges aren't followed once the gap has closed, so how far the bands overlap or have crossed is unknown.", "It is a half-metal in HSE06: the majority spin has a gap of 5.29 eV, with the Fermi level about 1.3 eV above the gap's lower edge.", "In r²SCAN it is a half-metal too.", "The remaining notes are on the crystal's structure and ground state.", "The magnetic order is undecided, since the lowest states are too close to rank with confidence."]}, "run_times": {"this_property": ["HSE06 single point with band energies (18 atoms, 4×4×4 k-mesh, bands at 6 k-points, spin-polarised): 2.5 min on 16 vCPUs (Intel Xeon).", "HSE06 single point with band energies (18 atoms, 4×4×4 k-mesh, bands at 6 k-points, spin-polarised): 71 s on 32 vCPUs (Intel Xeon).", "PBEsol+U single point, 2 runs (18 atoms, 2×2×2 k-mesh, spin-polarised): 12 to 13 s each on 4 vCPUs (Intel Xeon).", "PBEsol+U search for the lowest filling of the orbitals (18 atoms, 2×2×2 k-mesh, spin-polarised, light settings): 49 s on 4 vCPUs (Intel Xeon).", "Together these used 82 vCPU-minutes."]}}